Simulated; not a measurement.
{"formula": "BaBr2", "space_group": "Pnma", "property": "relaxed structure and ground state", "method": {"name": "MS2", "program": "VASP 6.6.1", "in_general": "The crystal is relaxed with density functional theory in VASP, a plane-wave PAW code, using MS2, a meta-GGA functional, with spin. DFT starts from a learned potential's guess (PET-MAD or PET-OMat) where that lies near the starting structure, and from the starting structure too where the guess goes far. A few collinear magnetic orders are tried wherever a moment survives, and the relaxation keeps the starting symmetry unless such an order lowers it. All this is at 0 K, for perfectly ordered crystals, without zero-point energy, spin–orbit coupling, a Hubbard U or long-range dispersion forces. VASP gives the energies, forces and stresses, and our own optimiser moves the atoms and the cell, with the stress corrected for the finite cutoff. In our tests, runs on one structure settled in states up to 0.17 eV per atom apart, and volumes were up to 8% too small."}, "values": {"volume_Å3_per_atom": 34.33, "density_g_per_cm3": 4.79, "formation_energy_eV_per_atom": -2.378, "band_gap_eV": 4.8, "least_direct_gap_eV": 4.8, "magnetic_order": "none"}, "structure": {"cell": {"a": 8.293, "b": 4.99, "c": 9.956}, "sites": [["Ba", "4c", 0.2477, 0.25, 0.116], ["Br", "4c", 0.0255, 0.25, 0.8322], ["Br", "4c", 0.1428, 0.25, 0.4286]], "relaxed_in": "MS2", "starting_structure": "a measured one from the Crystallography Open Database", "before_relaxation": {"space_group": "Pnma", "cell": {"a": 8.276, "b": 4.956, "c": 9.919}, "sites": [["Ba", "4c", 0.2447, 0.25, 0.1149], ["Br", "4c", 0.0284, 0.25, 0.8401], ["Br", "4c", 0.1422, 0.25, 0.4272]]}}, "measured": ["Measured at an unlisted temperature: a = 8.276 Å, b = 4.956 Å and c = 9.919 Å (Brackett et al., Journal of Physical Chemistry 67, 2132, 1963; COD 1527183). The relaxed volume is 1.3% larger. In the measured cell, the relaxed fractional coordinates put every atom within 0.09 Å of its measured place."], "notes_on_the_results": {"notes": ["Relaxed BaBr₂: space group Pnma, 12 atoms in the primitive cell, 34.33 Å³ per atom, 4.79 g/cm³", "Neighbours: Ba has 9 Br at 3.23 to 3.79 Å. Br1 has 5 Ba (1 at 3.37, 2 at 3.41 and 2 at 3.79 Å). Br2 has 4 Ba (1 at 3.23, 2 at 3.24 and 1 at 3.31 Å).", "Formation energy: −2.378 eV per atom, from bcc Ba (space group Im-3m) and solid Br₂ (space group Cmce).", "Magnetism: no moments survive from a start with parallel spins.", "Band gap (MS2): 4.80 eV, direct, at Γ."]}, "run_times": {"this_calculation": ["VASP, MS2 single point, 2 runs (12 atoms): 2.9 min (12 k-points, spin-polarised, light settings) and 3.2 min (54 k-points) on 4 vCPUs (AMD EPYC).", "The learned potential PET-OMat, finite-difference Hessian to precondition DFT's relaxation (12 atoms): 10 s on 4 vCPUs (AMD EPYC).", "VASP, MS2 relaxation (12 atoms, 12 k-points, 3 steps): 4.0 min on 4 vCPUs (AMD EPYC).", "VASP, MS2 single point with band energies (12 atoms, 24 k-points, bands at 68 k-points): 12 min on 4 vCPUs (AMD EPYC).", "Together these used 91 vCPU-minutes."]}}